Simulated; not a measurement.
{"formula": "BaMg2O3", "space_group": "Immm", "property": "band gap", "method": {"name": "HSE06, without phonons or spin–orbit coupling, but for the values that name the coupling", "program": "dft", "known_error": "In our tests on four oxides of alkali or alkaline-earth metals to which it gave over 4 eV, HSE06 was 1.0 to 1.7 eV narrower than the measured band gap."}, "notes": ["Coordinates of k are in the reciprocal axes of the conventional cell.", "In hindsight, the tests on four oxides probably overstate HSE06's error by about a fifth, since for Li₂O and CaO they set its indirect gap against a measured one that is probably direct. With its direct gaps for those two, HSE06 is about 0.8 to 1.35 eV too narrow."], "values": {"band_gap_eV": 4.71, "gap_type": "indirect", "valence_top_at": "Γ", "conduction_bottom_at": "zone-boundary point k = (0, 0, 1)", "least_direct_gap_eV": 4.93, "least_direct_gap_at": "Γ", "band_gap_with_spin_orbit_eV": 4.71}, "structure": {"cell": {"a": 3.593, "b": 4.175, "c": 10.58}, "sites": [["Ba", "2a", 0, 0, 0], ["Mg", "4i", 0, 0, 0.3088], ["O", "2c", 0.5, 0.5, 0], ["O", "4j", 0.5, 0, 0.2163]], "relaxed_in": "r²SCAN", "starting_structure": "a calculated one from the Open Quantum Materials Database"}, "ground_state": {"method": "r²SCAN", "program": "dft", "energy_above_hull_meV_per_atom": 46, "band_gap_eV": 3.75, "magnetic_order": "none"}, "notes_on_the_results": {"notes": ["Spin–orbit coupling doesn't change the gap in r²SCAN on this structure, and so is taken not to change HSE06's."]}, "run_times": {"this_property": ["HSE06 single point with band energies (6 atoms, 72 k-points, bands at 3 k-points): 10 s on 16 vCPUs (Intel Xeon).", "r²SCAN+SOC single point with band energies (6 atoms, 128 k-points, with a search for the band edges): 15 s on 16 vCPUs (Intel Xeon).", "Together these used 6.7 vCPU-minutes.", "Of these, the runs added for a study of the band edges with spin–orbit coupling used 4.0 vCPU-minutes."]}}